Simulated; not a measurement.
{"formula": "Cs3Pu4Br12", "space_group": "Im-3", "property": "orbital make-up of the electronic states", "method": {"name": "r²SCAN+U (U = 1 eV on Pu), with Löwdin's projections of the states", "program": "dft", "known_error": "We haven't tested it with a U on an f shell, and without a U another choice of orbitals often changes a share by 10 to 60% of itself, and typically moves a centre by 0.1 eV, or by 0.3 for an early metal's d and 0.7 for a metal's p."}, "notes": ["The DFT code projects the states on free atoms' orbitals, made orthogonal by Löwdin's method, and our own script averages over energy, so counts and shares are approximate.", "A shell's centre is the mean energy of the middle 80% of its filled states, over all its element's atoms, and its marks are the means around their 10% and 90% points. Its count includes its share of the bonds, so a formally empty shell has one too.", "Energies are from the Fermi level, and states are counted down to −12 eV, or −17 for Cs 5p, Pu 6d and Br 4p. A shell may have gaps between its marks, so its centre is a mean and needn't be a level. Weight in a distant band can pull a mark far out, and the centre too.", "The U lowers the filled states of the shell that it acts on and raises the empty ones, so these figures depend on its size.", "In reality the 5f states of Pu are much changed by spin–orbit coupling and by correlation, which are left out, so their figures are only a rough guide.", "Densities of states are of both spins, and are converged to about 5%, except beside narrow peaks and in dips. Those at the Fermi level are averaged over about 0.1 eV, so beside a steep edge they take in its tail.", "The empty d shell of Cs isn't projected on, though those of Ca, Sr and Ba are. So the other atoms' figures take in part of that weight, and can read up to about a fifth higher than they would beside one of those three.", "The rest of the states lies in shells that aren't named, such as most elements' outer s, or in no orbital, as between the atoms. Most metals' empty p shells aren't projected on, so their neighbours' counts and shares take in part of that weight.", "The d shell of Pu is wide enough to take in part of the neighbours' states, so its weight in the filled states and at the Fermi level can be too high.", "These states are calculated without spin–orbit coupling, which would split Br 4p and Cs 5p.", "The remaining notes are on the crystal's structure and ground state.", "In our tests, r²SCAN+U put plutonium's dihalides, Pu₂Cl₅ and Pu₂Br₅ 40 to 110 meV per atom below mixtures of the metal and the trihalide. That is doubtful, since a study of the phase diagram of Pu and PuCl₃ found no lower chloride (Los Alamos report LADC-5728).", "The ground state's moments on plutonium are the spins alone, without the orbital moments that spin–orbit coupling brings. The real moments on plutonium, and their order, may be quite different, and in many such metals they vanish.", "r²SCAN+U can choose the wrong magnetic order, or give one to a crystal that really has none."], "caution": "The crystal's structure or ground state is in some doubt; see the notes after the results.", "structure": {"cell": {"a": 11.773}, "sites": [["Cs", "6b", 0, 0.5, 0.5], ["Pu", "8c", 0.25, 0.25, 0.25], ["Br", "24g", 0, 0.2326, 0.2845]], "relaxed_in": "r²SCAN+U (U = 1 eV on Pu)", "starting_structure": "a calculated one from the Alexandria database"}, "values": {"filled_shells": {"Cs 5p": {"electrons_per_atom": 6.0, "centre_eV": -10.23, "lower_mark_eV": -10.3, "upper_mark_eV": -10.2}, "Pu 6d": {"electrons_per_atom": 1.4, "centre_eV": null, "lower_mark_eV": null, "upper_mark_eV": -4.5}, "Pu 5f": {"electrons_per_atom": 5.8, "centre_eV": -0.9, "lower_mark_eV": -1.7, "upper_mark_eV": -0.2}, "Br 4p": {"electrons_per_atom": 5.4, "centre_eV": -4.69, "lower_mark_eV": -5.6, "upper_mark_eV": -4.1}}, "states_at_the_fermi_level_per_eV_per_atom": 0.67, "mean_states_per_eV_per_atom_in_ranges_from_the_fermi_level": {"−1.5 to 0 eV": 0.81, "−0.3 to 0 eV": 0.53, "0 to 0.3 eV": 0.17, "0 to 1.5 eV": 0.23}, "shares_at_the_fermi_level_percent": {"Pu 5f": 95, "Br 4p": 3, "Pu 6d": 1, "the rest": 1}, "states_at_the_fermi_level_per_eV_per_atom_of_its_element": {"Pu 6d": 0.033, "Pu 5f": 3.0, "Br 4p": 0.031}}, "ground_state": {"method": "r²SCAN+U", "program": "dft", "energy_above_hull_meV_per_atom": 2, "magnetic_order": "ferromagnetic"}, "notes_on_the_results": {"notes": ["Part of Pu 6d lies far down, among the s bands, which pull its lower mark down to −16.8 eV, and can pull its centre too, which comes out at −7.02 eV, so neither is given as a value.", "Within 1.5 eV of the Fermi level the density of states, per eV and atom and averaged over about 0.1 eV, is highest (2.34) at −1.20 eV. It stays above half of that from −1.33 to −1.02 eV. Unaveraged, it is under 0.002, as in a gap or a very light band, from about +0.13 to +1.03 eV.", "The remaining notes are on the crystal's structure and ground state.", "The lowest calculated mixture of competing phases rests on the fitted energy of Pu, with which that metal's compounds can be off by 1 eV for each of its atoms. Alloys and other metal-rich compounds of Pu are left out in r²SCAN+U, and one of them might lower the mixture.", "The electrons with a U may settle in several states, and this is the lowest that a search found in this cell.", "The crystal comes out as a metal with its U, which suits insulators: a U favours moments, and an order of charges or orbitals that would open a gap can be missed.", "Spin–orbit coupling takes the ground state's density of states at the Fermi level from 0.67 to 0.85 per eV per atom. So large a change may come from a sharp peak, and is then unreliable."]}, "run_times": {"this_property": ["r²SCAN+U single point with density of states (19 atoms, 5×5×5 k-mesh, 8×8×8 k-mesh for the density of states, spin-polarised): 10 min on 16 vCPUs (Intel Xeon)."]}}